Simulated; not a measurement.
{"formula": "K2IrTa3O12", "space_group": "R-3m", "property": "orbital make-up of the electronic states", "method": {"name": "r²SCAN, with Löwdin's projections of the states", "program": "our DFT code", "known_error": "In our tests on 61 crystals, our DFT code and VASP agreed within 0.05 eV on a centre and 1 point on a share nine times in ten, but another choice of orbitals often changes a share by 10 to 60% of itself, and typically moves a centre by 0.1 eV, or by 0.3 for an early metal's d and 0.7 for a metal's p."}, "notes": ["Our DFT code projects the states on free atoms' orbitals, made orthogonal by Löwdin's method, and our own script averages over energy, so counts and shares are approximate.", "A shell's centre is the mean energy of the middle 80% of its filled states, over all its element's atoms, and its marks are the means around their 10% and 90% points. Its count includes its share of the bonds, so a formally empty shell has one too.", "What a shell has below the lowest energy that is counted, as in the 2s bands of N, O and F, is left out, so its count can be short.", "Energies are from the Fermi level, and states are counted down to −12 eV, or −17 for K 3p. A shell may have gaps between its marks, so its centre is a mean and needn't be a level. Weight in a distant band can pull a mark far out, and the centre too.", "Densities of states are of both spins, and are converged to about 5%, except beside narrow peaks and in dips. Those at the Fermi level are averaged over about 0.1 eV, so beside a steep edge they take in its tail.", "The empty d shell of K isn't projected on, though those of Ca, Sr and Ba are. So the other atoms' figures take in part of that weight, and can read up to about a fifth higher than they would beside one of those three.", "The rest of the states lies in shells that aren't named, such as most elements' outer s, or in no orbital, as between the atoms. Most metals' empty p shells aren't projected on, so their neighbours' counts and shares take in part of that weight.", "These states are calculated without spin–orbit coupling, which would split Ir 5d and Ta 5d.", "The remaining notes are on the crystal's structure and ground state.", "Without a U, r²SCAN can turn an insulating oxide or halide with moments into a metal.", "The magnetic orders were compared without spin–orbit coupling, which is strong on Ir, and can change which is lowest.", "r²SCAN can give a metal moments that are too large, or that the real one lacks, and can choose the wrong order."], "caution": "The crystal's structure or ground state is in some doubt; see the notes after the results.", "structure": {"cell": {"a": 7.358, "c": 17.854}, "sites": [["K", "6c", 0, 0, 0.3922], ["Ir", "3a", 0, 0, 0], ["Ta", "9d", 0.5, 0, 0.5], ["O", "18h", 0.1213, 0.8787, 0.94], ["O", "18h", 0.1266, 0.8734, 0.1887]], "relaxed_in": "r²SCAN", "starting_structure": "a calculated one from the Alexandria database"}, "values": {"filled_shells": {"K 3p": {"electrons_per_atom": 6.0, "centre_eV": -12.76, "lower_mark_eV": -12.8, "upper_mark_eV": -12.7}, "Ir 5d": {"electrons_per_atom": 5.8, "centre_eV": -5.78, "lower_mark_eV": -7.5, "upper_mark_eV": -1.1}, "Ta 5d": {"electrons_per_atom": 2.3, "centre_eV": -4.0, "lower_mark_eV": -6.1, "upper_mark_eV": -2.2}, "O 2p": {"electrons_per_atom": 4.9, "centre_eV": -2.83, "lower_mark_eV": -5.9, "upper_mark_eV": -1.0}}, "states_at_the_fermi_level_per_eV_per_atom": 0.29, "mean_states_per_eV_per_atom_in_ranges_from_the_fermi_level": {"−1.5 to 0 eV": 0.61, "−0.3 to 0 eV": 0.36, "0 to 0.3 eV": 0.18, "0 to 1.5 eV": 0.15}, "shares_at_the_fermi_level_percent": {"O 2p": 66, "Ir 5d": 30, "Ta 5d": 2, "the rest": 2}, "states_at_the_fermi_level_per_eV_per_atom_of_its_element": {"Ir 5d": 1.59, "Ta 5d": 0.027, "O 2p": 0.29}}, "ground_state": {"method": "r²SCAN", "program": "our DFT code", "energy_above_hull_meV_per_atom": 85, "magnetic_order": "ferromagnetic", "kind_of_order_is_decided_in_this_method": false}, "notes_on_the_results": {"notes": ["Within 1.5 eV of the Fermi level the density of states, per eV and atom and averaged over about 0.1 eV, is highest (1.18) at the lower end of that range. Within 1.5 eV of the Fermi level it is lowest (0.000) at the upper end of that range.", "The remaining notes are on the crystal's structure and ground state.", "The magnetic order is undecided, since the lowest states are too close to rank with confidence.", "The Ir ions lie on a symmetry axis and, by a rough count from the net moment, may have their d level partly filled. Uniform strains that split it led to no clearly lower state, but no run started from a Jahn–Teller distortion that alternates from ion to ion. So r²SCAN could have missed a gap that needs such a distortion, or an order of the orbitals or charges.", "The ground state's Fermi level lies about 0.2 eV below a gap of about 0.4 eV, with 1 hole between them for every 18 atoms.", "Spin–orbit coupling takes the ground state's density of states at the Fermi level from 0.29 to 0.15 per eV per atom."]}, "run_times": {"this_property": ["Our DFT code, r²SCAN single point with density of states (18 atoms, 6×6×6 k-mesh, 11×11×11 k-mesh for the density of states, spin-polarised): 85 s on 16 vCPUs (Intel Xeon)."]}}